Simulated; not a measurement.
{"formula": "La3Co2In4", "space_group": "P-6", "property": "magnetic moments under pressure", "method": {"name": "r²SCAN, from cells of slightly less and more volume with the shape and atoms relaxed, at 0 K", "program": "dft", "known_error": "In our tests of r²SCAN on three strongly magnetic metals, the net moment's fall with pressure was within 12% of the measured one in two of them, but three times too small in YFe₂, and in 29 crystals whose d ln m/d ln V was 1 or more, another meta-GGA found no magnetic order in half, and typically differed by a factor of two in the rest."}, "notes": ["The remaining notes are on the crystal's structure and ground state.", "r²SCAN puts the magnetic metals Cr, Fe and Co too low in energy beside many of their compounds, so one that has been made can seem unstable, most of all where that element is among its competing phases.", "r²SCAN can give a metal moments that are too large, or that the real one lacks, and can choose the wrong order."], "caution": "The crystal's structure or ground state is in some doubt; see the notes after the results.", "structure": {"cell": {"a": 8.066, "c": 3.951}, "sites": [["La", "3j", 0.0315, 0.427, 0], ["Co", "1a", 0, 0, 0], ["Co", "1d", "1/3", "2/3", 0.5], ["In", "1f", "2/3", "1/3", 0.5], ["In", "3k", 0.2428, 0.2444, 0.5]], "relaxed_in": "r²SCAN", "starting_structure": "a guess, made by putting other elements into another crystal's structure, and relaxing or resizing it with learned potentials"}, "values": {"log_moment_slope_with_log_volume": 1.75, "hydrostatic_bulk_modulus_GPa": 61.3}, "ground_state": {"method": "r²SCAN", "program": "dft", "energy_above_hull_meV_per_atom": 144, "magnetic_order": "antiferromagnetic"}, "notes_on_the_results": {"notes": ["With 2% less and more volume (steps of 0.02 in ln V), and the shape and atoms relaxed, in the same magnetic order, the pressure changes by +1.27 and −1.18 GPa, which is a bulk modulus of 61.3 GPa. Each 1% of volume changes a by 0.28% and c by 0.45%.", "The integral of the spin density's size, which is 0.48 μB per atom, changes by −3.64% when squeezed and by +3.34% when stretched, so d ln m/d ln V is 1.75.", "The remaining notes are on the crystal's structure and ground state.", "In its magnetic order, a distortion shifts atoms by up to 0.02 Å, which is averaged out in the structure that is given."]}, "run_times": {"this_property": ["r²SCAN relaxation in a fixed cell, 9 runs (18 atoms, 198 k-points, spin-polarised): from 3.0 min (1 step) to 6.9 min (4 steps) on 16 vCPUs (Intel Xeon), summing to 45 min."]}}